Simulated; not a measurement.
{"formula": "TaNi2Pd", "space_group": "I4/mmm", "property": "relaxed structure and formation energy", "method": {"name": "r²SCAN", "program": "dft", "known_error": "On alloys and other crystals with few anions or none in our tests, it missed measured formation enthalpies by 0.05 eV per atom and volumes by 1.5% on average. Its competing phases and elements may have used any of our builds. Put on one zero, their energies agreed within 0.13 meV per atom in nine of ten, but about one magnetic run in fifty ended in another state."}, "notes": ["A learned potential took the relaxation's first steps, and DFT finished it. No distortion of lower symmetry was looked for, except any that an order of spins or orbitals brings, so the crystal may be unstable against one.", "The values with spin–orbit coupling rest on a further run, with no atom moved. All the others leave it out.", "The hull is built from a list of measured and predicted phases of these elements, in the same method. Most of those were relaxed by a learned potential and then loosely by DFT, which in a few left the potential's cell as it was.", "In our tests the cohesive energies of 22 transition metals missed by 0.4 eV per atom on average, and a compound carries its elements' errors in proportion.", "The states at the Fermi level are averaged over about 0.1 eV.", "The formation energy is relative to bcc Ta, ferromagnetic fcc Ni and fcc Pd (ferromagnetic in r²SCAN, unlike the real metal; the moments lower that metal by about 10 meV per Pd atom).", "Our list of phases has no other structure of this formula, so none was compared."], "values": {"formation_energy_eV_per_atom": -0.323, "energy_above_hull_meV_per_atom": 65, "cohesive_energy_eV_per_atom": 5.66, "band_gap_eV": 0.0, "states_at_fermi_level_per_eV_per_atom": 0.35, "unenhanced_sommerfeld_coefficient_mJ_per_K2_per_mol_of_atoms": 0.83, "density_g_per_cm3": 12.8, "volume_Å3_per_atom": 13.13, "magnetic_order": "none", "formation_energy_with_spin_orbit_eV_per_atom": -0.326, "band_gap_with_spin_orbit_eV": 0.0, "states_at_fermi_level_with_spin_orbit_per_eV_per_atom": 0.36, "dimensions_of_bonding": 3, "is_polar": false, "nearest_neighbours_Å": {"Ni–Pd": 2.64, "Ta–Ni": 2.64}, "neighbours": {"Ta": "8 Ni at 2.64 Å and 4 Pd at 2.66 Å [cuboctahedron]", "Ni": "4 Ta at 2.64 Å, 4 Pd at 2.64 Å and 4 Ni at 2.66 Å [cuboctahedron]", "Pd": "8 Ni at 2.64 Å and 4 Ta at 2.66 Å [cuboctahedron]"}, "shortest_distances_of_other_pairs_Å": {"Ta–Ta": 3.76, "Pd–Pd": 3.76}, "lowest_mixture_of_other_formulas": [{"formula": "TaNi3", "space_group": "I4/mmm", "share_of_atoms": 0.667, "formation_energy_eV_per_atom": -0.341, "structure_is_from": "the Materials Project"}, {"formula": "TaPd3", "space_group": "I4/mmm", "share_of_atoms": 0.333, "formation_energy_eV_per_atom": -0.481, "structure_is_from": "the Materials Project"}], "energy_above_that_mixture_meV_per_atom": 65}, "structure": {"cell": {"a": 3.761, "c": 7.425}, "sites": [["Ta", "2a", 0, 0, 0], ["Ni", "4d", 0, 0.5, 0.25], ["Pd", "2b", 0, 0, 0.5]], "relaxed_in": "r²SCAN", "before_relaxation": {"source": "a calculated one from the Open Quantum Materials Database", "space_group": "I4/mmm", "cell": {"a": 3.779, "c": 7.539}, "sites": [["Ta", "2a", 0, 0, 0], ["Ni", "4d", 0, 0.5, 0.25], ["Pd", "2b", 0, 0, 0.5]]}}, "notes_on_the_results": {"notes": ["No lower state came from starting with parallel spins."]}, "run_times": {"relaxation_and_ground_state": ["The learned potential PET-OMat, first guess at the structure, which DFT may not use (4 atoms): 15 s on 4 vCPUs (AMD EPYC).", "r²SCAN single point, 4 runs (4 atoms): from 6 s (600 k-points, light settings) to 8 s (600 k-points, spin-polarised, light settings) on 4 vCPUs (AMD EPYC), summing to 30 s.", "r²SCAN relaxation (4 atoms, 800 k-points, 5 steps): 12 s on 4 vCPUs (AMD EPYC).", "r²SCAN relaxation (4 atoms, 3,888 k-points, 4 steps): 10 s on 16 vCPUs (AMD EPYC).", "r²SCAN single point with band energies (4 atoms, 864 k-points, bands at 336 k-points): 11 s on 4 vCPUs (AMD EPYC).", "r²SCAN single point with density of states (4 atoms, 15×15×15 k-mesh): 19 s on 4 vCPUs (AMD EPYC).", "r²SCAN+SOC single point with density of states (4 atoms, 15×15×15 k-mesh): 28 s on 16 vCPUs (AMD EPYC).", "Together these used 16 vCPU-minutes."]}}